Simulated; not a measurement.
{"formula": "CaLa2SnO6", "space_group": "R3", "property": "effective masses", "method": {"name": "r²SCAN without spin–orbit coupling or phonons, as the bare bands' conductivity masses, averaged over each edge's carriers at 300 K", "program": "The DFT code and BoltzTraP2 26.3.1", "known_error": "In our tests against HSE06 with spin–orbit coupling, r²SCAN's mean masses were 8% off for the electrons of 12 semiconductors and 13% off for the holes of nine, which were mostly too light."}, "notes": ["A carrier's mass is the harmonic mean over directions.", "The distance to the next band is the least at one k-point, among the states within 0.1 eV of the edge.", "Coordinates of k are in the reciprocal axes of the conventional cell.", "The remaining notes are on the crystal's structure and ground state.", "The gap in r²SCAN is typically 20 to 30% too narrow, by our tests."], "structure": {"cell": {"a": 5.91, "c": 14.41}, "sites": [["Ca", "3a", 0, 0, 0], ["La", "3a", 0, 0, 0.2379], ["La", "3a", 0, 0, 0.7339], ["Sn", "3a", 0, 0, 0.5032], ["O", "9b", 0.0399, 0.7449, 0.5931], ["O", "9b", 0.068, 0.3409, 0.0975]], "relaxed_in": "r²SCAN", "starting_structure": "a calculated one from the Alexandria database"}, "values": {"electron_mass_mₑ": 0.78, "electron_masses_by_direction_mₑ": {"in the ab plane": 0.92, "along c": 0.59}, "electron_density_of_states_mass_mₑ": 0.75, "effective_density_of_conduction_states_at_300_K_per_cm3": 1.6e+19, "conduction_bottom_at": "Γ", "distance_to_the_next_conduction_band_eV": 0.43, "hole_mass_mₑ": 1.8, "hole_masses_by_direction_mₑ": {"in the ab plane": 1.5, "along c": 2.9}, "hole_density_of_states_mass_mₑ": 3.7, "effective_density_of_valence_states_at_300_K_per_cm3": 1.8e+20, "valence_top_at": "zone-boundary point k = (0.5, 0, 0.5)", "distance_to_the_next_valence_band_eV": 0.18}, "ground_state": {"method": "r²SCAN", "program": "dft", "energy_above_hull_meV_per_atom": 34, "magnetic_order": "none"}, "notes_on_the_results": {"notes": ["The remaining notes are on the crystal's structure and ground state.", "The crystal lies 34 meV per atom above another structure of this formula, one from our own calculations in space group P2_1/c."]}, "run_times": {"this_property": ["r²SCAN single point with band energies (10 atoms, 4×4×4 k-mesh, bands at 60 k-points): 19 s on 4 vCPUs (Intel Xeon).", "r²SCAN single point with band energies, 4 runs (10 atoms, 4×4×4 k-mesh): from 11 s (bands at 260 k-points) to 54 s (bands at 291 k-points) on 16 vCPUs (Intel Xeon), summing to 99 s.", "BoltzTraP2, band interpolation and Boltzmann transport (10 atoms, 4 bands, 571 irreducible k-points): 9 s on 4 vCPUs (AMD EPYC).", "Together these used 28 vCPU-minutes."]}}